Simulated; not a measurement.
{"formula": "Sr2Zn5In", "space_group": "Cmcm", "property": "optical response and colour of a metal", "method": {"name": "r²SCAN", "program": "dft", "known_error": "In our tests on 21 metals, its reflectance near 633 nm missed the measured one by 4 percentage points in the median, but by 19 to 28 in copper, TiN and AuAl₂, and in an earlier test by 38 in VN."}, "notes": ["The spectrum is that of independent particles, without local fields or spin–orbit coupling. The free electrons' damping isn't calculated, but taken as 0.1 eV. The transitions between bands are smeared by 0.1 eV, and their lifetimes, which would smooth peaks and dips, are left out.", "A reflectance is a flat surface's at normal incidence, and the colour is that of its mirror reflection in daylight. They and ε are means over polarisations. The film is free-standing and has that mean ε, and the sunlight is AM1.5G. The sphere is far smaller than the wavelength, and a value for a range is a mean over photon energy. The dip is the lowest clear local minimum from 390 to 750 nm, and its place is only rough.", "The lowest plasmon is taken as the first energy at which ε₁ rises through zero with an ε₂ under 2, or under 5 if that zero is sharp. The strongest peak of energy loss can lie far higher. Over 8 eV ε₁ often grazes zero, so the plasmon can be many eV wide, and another zero could have counted. Its energy hasn't been tested against measurement."], "values": {"unscreened_plasma_energy_of_free_electrons_eV": 3.64, "least_unscreened_plasma_energy_over_polarisations_eV": 2.68, "polarisation_of_plasmon_and_onset": "along a", "lowest_plasmon_eV": 11.08, "interband_onset_eV": null, "reflectance_percent": {"450 nm": 52, "550 nm": 66, "633 nm": 67, "650 nm": 66}, "permittivity_at_633_nm": {"ε1": -9.9, "ε2": 18}, "dip_in_reflectance": {"wavelength_nm": 460, "reflectance_percent": 52}, "interband_ε2": {"0.5 eV": 107, "0.75 eV": 63, "1 eV": 46, "1.25 eV": 27, "1.5 eV": 19, "2 eV": 17, "3 eV": 9.5, "5 eV": 3.6}, "plasmonic_quality_−ε1/ε2_at_633_nm": 0.56, "colour_CIELAB": {"L*": 84, "a*": -1, "b*": 10, "C*": 11}, "sunlight_absorbed_by_an_opaque_piece_percent": 32, "daylight_through_a_10_nm_film_percent": 31, "width_of_hyperbolic_range_eV": 0.0, "absorption_of_a_small_sphere_in_water_um2_per_um3": {"400 to 700 nm": 22, "700 to 1350 nm": 4.5}, "mean_interband_ε2_from_800_to_2500_nm": 47}, "structure": {"cell": {"a": 4.541, "b": 16.991, "c": 9.377}, "sites": [["Sr", "4a", 0, 0, 0], ["Sr", "4c", 0, 0.2071, 0.25], ["Zn", "4c", 0, 0.397, 0.25], ["Zn", "8f", 0, 0.1818, 0.6113], ["Zn", "8f", 0, 0.3437, 0.5091], ["In", "4c", 0, 0.5609, 0.25]], "relaxed_in": "r²SCAN", "starting_structure": "a calculated one from the Alexandria database"}, "ground_state": {"method": "r²SCAN", "program": "dft", "energy_above_hull_meV_per_atom": 56, "magnetic_order": "none"}, "notes_on_the_results": {"notes": ["The free electrons' plasma energy is 3.64 eV (4.4 along a, 2.7 along b and 3.6 along c). The plasmon is given for light polarised along a, where the crystal conducts best. With the transitions between bands, the lowest plasmon lies at 11.08 eV, where that polarisation's ε₁ rises through zero and ε₂, with the free electrons' part, is 0.53.", "For light polarised along a, the ε₂ of the transitions between bands is already over 1 at 0.3 eV, the lowest energy that is looked at, so no onset is given. A clear window, in which it stays under 1 just above the plasmon, is looked for only where the plasmon lies under 5 eV.", "At 633 nm, depending on the polarisation, it reflects 66% along a, 63% along b and 72% along c, a contrast of 9 points.", "The absorption of a small sphere of it in water has no strong, clear peak between 0.5 and 5 eV, but rises to 142 μm² per μm³ by 5 eV. The sphere's plasmon needs ε₁ near −3.5 and a small ε₂.", "From 2.70 eV to 3.00 eV, ε₁ is negative for one polarisation and positive for another. But to count as hyperbolic it has to be larger in size than ε₂ in both, and no such range is 0.05 eV wide. Within that stretch it comes nearest at 2.80 eV, where ε is −5.1 + 10i along a, −8.3 + 8.5i along b and 1.4 + 8.9i along c."]}, "run_times": {"this_property": ["r²SCAN single point with independent-particle optics (16 atoms, 192 k-points, 96-point k-mesh for the optics, 218 bands, k·p interpolation between the k-points): 61 s on 16 vCPUs (AMD EPYC)."]}}